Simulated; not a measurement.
{"formula": "Ba2AuBi3", "space_group": "Pmm2", "property": "relaxed structure and formation energy", "method": {"name": "r²SCAN+rVV10", "program": "dft"}, "notes": ["A learned potential took the relaxation's first steps, and DFT finished it. No distortion of lower symmetry was looked for, except any that an order of spins or orbitals brings, so the crystal may be unstable against one.", "The values with spin–orbit coupling rest on a further run, with no atom moved. All the others leave it out.", "The hull is built from a list of measured and predicted phases of these elements, in the same method. Most of those were relaxed by a learned potential and then loosely by DFT, which in a few left the potential's cell as it was.", "In our tests the cohesive energies of 22 transition metals missed by 0.4 eV per atom on average, and a compound carries its elements' errors in proportion.", "Without spin–orbit coupling, which lowers free atoms of Tl, Pb, Bi and Po, the cohesive energy is too high.", "The states at the Fermi level are averaged over about 0.1 eV.", "A label such as Ba1 counts that element's sites, in the structure's order.", "The formation energy is relative to bcc Ba, fcc Au and rhombohedral Bi.", "Our list of phases has no other structure of this formula, so none was compared."], "values": {"formation_energy_eV_per_atom": -0.77, "energy_above_hull_meV_per_atom": 98, "cohesive_energy_eV_per_atom": 3.42, "band_gap_eV": 0.0, "states_at_fermi_level_per_eV_per_atom": 0.38, "unenhanced_sommerfeld_coefficient_mJ_per_K2_per_mol_of_atoms": 0.9, "density_g_per_cm3": 8.4, "volume_Å3_per_atom": 36.18, "magnetic_order": "none", "formation_energy_with_spin_orbit_eV_per_atom": -0.766, "band_gap_with_spin_orbit_eV": 0.0, "states_at_fermi_level_with_spin_orbit_per_eV_per_atom": 0.42, "dimensions_of_bonding": 3, "is_polar": true, "nearest_neighbours_Å": {"Au–Bi": 2.79, "Bi–Bi": 3.13, "Ba–Bi": 3.66}, "neighbours": {"Ba1": "10 Bi (4 at 3.76, 4 at 3.83 and 2 at 4.17 Å) and 2 Au at 3.79 Å", "Ba2": "8 Bi (4 at 3.66, 2 at 3.71 and 2 at 3.95 Å) and 4 Au at 3.79 Å", "Au": "3 Bi (2 at 2.79 and 1 at 2.80 Å) and 6 Ba at 3.79 Å", "Bi1": "1 Au at 2.80 Å, 2 Bi at 3.13 Å and 6 Ba (4 at 3.66 and 2 at 4.17 Å)", "Bi2": "2 Au at 2.79 Å (126° apart), 1 Bi at 3.17 Å and 6 Ba (2 at 3.71 and 4 at 3.83 Å)", "Bi3": "3 Bi (2 at 3.13 and 1 at 3.17 Å) and 6 Ba (4 at 3.76 and 2 at 3.95 Å)"}, "lowest_mixture_of_other_formulas": [{"formula": "BaBi2", "space_group": "P2_1/m", "share_of_atoms": 0.5, "formation_energy_eV_per_atom": -0.817, "structure_is_by_analogy": true}, {"formula": "BaAuBi", "space_group": "P6_3/mmc", "share_of_atoms": 0.5, "formation_energy_eV_per_atom": -0.918}], "energy_above_that_mixture_meV_per_atom": 98}, "structure": {"cell": {"a": 4.78, "b": 4.962, "c": 9.15}, "sites": [["Ba", "1a", 0, 0, 0], ["Ba", "1b", 0, 0.5, 0.4922], ["Au", "1c", 0.5, 0, 0.3209], ["Bi", "1c", 0.5, 0, 0.6269], ["Bi", "1d", 0.5, 0.5, 0.1826], ["Bi", "1d", 0.5, 0.5, 0.8361]], "relaxed_in": "r²SCAN+rVV10", "before_relaxation": {"source": "a calculated one from the Alexandria database", "space_group": "Pmm2", "cell": {"a": 4.851, "b": 5.1, "c": 9.185}, "sites": [["Ba", "1a", 0, 0, 0], ["Ba", "1b", 0, 0.5, 0.4925], ["Au", "1c", 0.5, 0, 0.3187], ["Bi", "1c", 0.5, 0, 0.6297], ["Bi", "1d", 0.5, 0.5, 0.1811], ["Bi", "1d", 0.5, 0.5, 0.8332]]}}, "notes_on_the_results": {"notes": ["No moments survive from a start with parallel spins."], "on_the_method": {"known_error": "On compounds with a large volume per atom in our tests, it missed measured formation enthalpies by 0.06 eV per atom and volumes by 1.7% on average. Its competing phases and elements may have used any of our builds. Put on one zero, their energies agreed within 0.13 meV per atom in nine of ten, but about one magnetic run in fifty ended in another state."}}, "run_times": {"relaxation_and_ground_state": ["The learned potential PET-MAD, first guess at the structure, which DFT may not use (6 atoms): 13 s on 4 vCPUs (AMD EPYC).", "r²SCAN+rVV10 single point, 3 runs (6 atoms): from 15 s (150 k-points, light settings) to 30 s (48 k-points, spin-polarised) on 4 vCPUs (AMD EPYC), summing to 67 s.", "r²SCAN+rVV10 relaxation, 2 runs (6 atoms, 6 steps): 13 s (180 k-points) and 20 s (392 k-points) on 16 vCPUs (AMD EPYC).", "r²SCAN+rVV10 single point with band energies (6 atoms, 192 k-points, bands at 198 k-points): 12 s on 16 vCPUs (AMD EPYC).", "r²SCAN+rVV10 single point with density of states (6 atoms, 108 k-points, 864-point k-mesh for the density of states): 14 s on 16 vCPUs (AMD EPYC).", "r²SCAN+rVV10+SOC single point with density of states (6 atoms, 108 k-points, 864-point k-mesh for the density of states): 33 s on 16 vCPUs (AMD EPYC).", "Together these used 30 vCPU-minutes."]}}